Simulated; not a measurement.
{"material": "amorphous SiO₂/largely crystalline HfO₂ with an oxide layer of 50% In and 50% Na", "family": "dipole layers between amorphous silica and largely crystalline hafnia", "design": {"dopant": "Na", "codopant": "In", "share": 50}, "added_cations_1e14_per_cm2": {"In": 3.63, "Na": 3.63}, "method": "Learned potentials made this structure. NEP89 quenched the two films, and PET-MAD relaxed them, and then, with every mass set to 25 u, melted the middle of the stack at 5000 K, held it at 3200 K for 4.5 ps, cooled it to 1400 K in 9 ps and then to 100 K, and relaxed it. r²SCAN at 500 eV (PAW, Γ point, dipole correction) then relaxed it for up to 12 steps, towards 0.12 eV/Å. Atoms tagged 0 stayed where the potentials put them, and those tagged 2 moved as one body. The undoped stacks' and crystalline oxides' values were calculated beforehand in the DFT code, with the same PAW files. A threshold shift is the vacuum step of a blank, which is the same stack with a layer of HfO₂, less this stack's.", "check_against_measurements": "This method missed its check: for six elements, differences between mean shifts were 0.32 V off, where 0.25 was allowed and predicting no change gives 0.44. That supports a large change's direction, and not its size. The other quantities are unchecked. No measured shift was compared for In. No measured shift was compared for Na.", "limits": "There is no silicon channel, gate metal or fixed charge, and the layer was put at the interface by hand. The potentials have no explicit long-range electrostatics. PET-MAD's energies favour large dipoles more than r²SCAN's do, so it probably exaggerates differences between layers. The slab's free faces can set its gap. The melt's height is fixed by an assumed volume for each oxide, which the added thickness mostly repeats.", "note": "This is one small glass. Its step scatters from glass to glass by 0.6 to 1.2 V, depending on the layer, so only the mean of many is a prediction. A state's shares are as the DFT code divides it among the atoms, and another division would give other shares.", "zero_of_the_shifts": "The blank only adds HfO₂ to HfO₂, which should shift nothing, yet its vacuum step lies 0.26 ± 0.05 V from that of the stack with no layer, for an unknown cause. So the zero of these shifts is unsure by about that much, and those from the blank were mostly more negative than the measured ones.", "threshold_shift_of_all_cells_V": {"mean": -0.918, "standard_error": 0.085, "cells": 128, "mean_from_the_stack_with_no_layer": -0.653}, "r2SCAN": {"vacuum_step_hafnia_less_silica_eV": -1.38, "slab_gap_eV": 3.37, "highest_filled_state_shares": {"Si": 0.05, "O": 0.93, "Hf": 0.0, "Na": 0.01, "In": 0.0}, "lowest_empty_state_shares": {"Si": 0.03, "O": 0.56, "Hf": 0.14, "Na": 0.0, "In": 0.26}, "threshold_shift_V": -1.022, "largest_force_left_eV_per_angstrom": 1.758, "dopants": {"In": {"effective_coordination_number": 4.59, "oxygen_bond_angstrom": 2.117, "share_of_its_oxygens_on_Si": 0.53, "share_of_its_oxygens_on_Hf": 0.65}, "Na": {"effective_coordination_number": 4.58, "oxygen_bond_angstrom": 2.311, "share_of_its_oxygens_on_Si": 0.72, "share_of_its_oxygens_on_Hf": 0.39}}, "Si_O_Si_bridges": 40, "oxygens_on_one_Si": 16, "O_O_bonds": 0}, "structure_from_the_learned_potentials": {"cell_angstrom": [10.5, 10.5, 29.0], "elements": "Si O O O O O Si Si Si O O Si O O O O Si O Si O O Si Si O O O Si O O Si O O Si Si O Si O Si O O Si Si Si O O O O O Si O O O O O O O O O Si O O O Si O Si O Si O O O Si O Hf Hf Hf O O O O O O O O O O O O Hf Hf Hf O O Hf Hf Hf O Hf Hf O Hf Hf O O O O O Hf O O O Hf Hf O Hf O O O Hf O Hf O O O O O O O O Hf O O O O O O Hf Hf Hf O Hf O O O O Na Na O In O Na O Na O O O O In O In In", "tags": "1110001011101001010110000001010001111000110010010101001010110110100101012222112221122111111211222121212111221111211122122111122222122121222111221111111111111111", "positions_angstrom": [[9.606, 2.87, 13.211], [9.364, 5.157, 10.021], [4.079, 10.27, 9.858], [1.648, 9.165, 5.839], [3.771, 7.743, 5.461], [7.476, 1.032, 6.102], [1.634, 1.451, 13.933], [8.667, 5.42, 8.515], [8.742, 5.526, 14.81], [0.337, 2.441, 14.223], [4.334, 9.092, 12.203], [5.131, 8.196, 6.248], [9.782, 9.079, 11.955], [7.151, 5.95, 8.395], [3.136, 3.356, 7.404], [6.068, 7.012, 12.033], [9.757, 3.975, 6.493], [8.901, 4.216, 13.833], [4.71, 3.02, 7.376], [4.369, 2.759, 11.331], [1.423, 4.232, 9.7], [0.182, 9.459, 6.455], [2.316, 7.725, 6.157], [6.136, 0.165, 8.124], [9.752, 8.157, 6.118], [8.655, 4.036, 7.681], [6.038, 0.501, 6.564], [1.856, 9.341, 11.018], [9.465, 2.635, 5.687], [0.232, 4.582, 10.84], [4.958, 1.707, 6.438], [1.26, 6.576, 5.738], [10.224, 6.617, 6.302], [3.424, 9.13, 10.827], [5.044, 1.128, 13.424], [5.72, 2.732, 10.41], [6.706, 2.091, 15.578], [5.891, 5.716, 7.406], [1.317, 1.88, 8.706], [0.708, 3.971, 7.21], [5.714, 10.41, 9.67], [4.314, 2.499, 12.934], [0.189, 0.71, 8.864], [9.818, 6.382, 7.874], [6.824, 9.45, 13.041], [0.458, 9.828, 8.031], [9.933, 0.17, 5.739], [6.306, 1.182, 10.496], [9.016, 1.282, 6.455], [5.039, 3.81, 13.524], [6.062, 6.858, 6.232], [10.396, 0.496, 10.41], [9.345, 1.273, 8.076], [4.539, 5.926, 8.298], [3.603, 7.647, 10.132], [2.402, 7.455, 7.767], [8.441, 1.775, 13.063], [9.585, 5.311, 5.564], [0.496, 10.018, 11.61], [0.728, 5.526, 12.065], [4.741, 8.423, 7.819], [0.783, 7.936, 14.039], [3.845, 6.563, 15.02], [5.104, 2.772, 8.92], [6.004, 8.561, 11.956], [5.697, 9.625, 5.742], [1.774, 3.389, 8.275], [10.148, 3.245, 11.67], [5.662, 4.224, 6.806], [6.837, 3.763, 10.756], [3.788, 7.325, 8.574], [6.331, 9.114, 10.417], [4.407, 4.563, 23.099], [7.908, 9.816, 23.117], [6.157, 1.899, 22.002], [7.907, 0.784, 21.725], [2.446, 9.828, 19.216], [9.779, 9.826, 19.377], [6.159, 8.521, 23.487], [4.408, 3.31, 21.514], [7.911, 8.565, 21.532], [2.463, 6.224, 15.879], [4.382, 7.304, 17.884], [6.155, 5.71, 23.532], [6.154, 0.464, 23.538], [2.862, 2.06, 19.743], [6.177, 4.524, 18.688], [1.223, 6.146, 13.982], [4.306, 8.626, 19.356], [2.498, 6.236, 17.933], [6.164, 7.818, 19.833], [4.407, 0.783, 21.717], [9.838, 6.13, 17.729], [9.455, 0.934, 18.235], [4.407, 9.817, 23.114], [0.907, 0.784, 21.718], [0.907, 4.564, 23.105], [7.807, 3.38, 19.376], [4.41, 8.562, 21.531], [6.169, 0.911, 17.293], [7.906, 4.563, 23.103], [10.152, 5.76, 15.608], [2.657, 0.467, 23.535], [7.619, 5.183, 15.947], [6.163, 2.13, 19.896], [9.486, 2.071, 19.833], [2.659, 7.153, 22.012], [9.654, 3.271, 23.478], [8.695, 10.18, 15.078], [1.031, 0.428, 12.832], [4.542, 3.338, 19.337], [0.866, 8.616, 19.482], [9.66, 8.523, 23.488], [8.011, 8.552, 19.335], [7.924, 2.176, 17.76], [0.832, 7.623, 17.768], [7.908, 6.038, 21.719], [9.656, 1.902, 22.006], [8.457, 6.759, 13.85], [9.659, 7.154, 22.013], [2.659, 5.712, 23.532], [9.675, 7.312, 19.829], [7.982, 7.293, 17.753], [9.007, 4.794, 18.865], [3.394, 4.805, 18.899], [2.658, 3.271, 23.47], [0.903, 3.311, 21.521], [9.658, 0.466, 23.539], [2.657, 1.9, 22.001], [7.907, 3.311, 21.517], [0.863, 1.253, 17.712], [9.657, 5.711, 23.533], [0.909, 6.036, 21.718], [5.826, 10.299, 15.704], [0.908, 8.562, 21.531], [7.187, 0.58, 14.208], [0.907, 9.818, 23.113], [6.158, 7.154, 22.011], [6.156, 3.269, 23.472], [2.814, 0.965, 18.121], [0.946, 5.039, 17.934], [4.278, 8.082, 15.056], [4.409, 6.036, 21.714], [2.657, 8.524, 23.485], [0.875, 3.445, 19.34], [4.516, 5.47, 11.829], [2.427, 0.595, 15.086], [4.124, 9.97, 14.425], [4.457, 2.212, 17.584], [7.708, 5.602, 11.746], [2.727, 2.47, 13.286], [8.446, 1.952, 10.655], [2.602, 7.36, 19.837], [5.005, 5.641, 15.773], [4.68, 10.267, 18.265], [7.587, 10.191, 18.221], [6.185, 6.268, 17.486], [3.213, 6.107, 13.582], [9.299, 8.645, 13.881], [6.095, 3.946, 15.206]]}, "structure_after_r2SCAN": {"cell_angstrom": [10.5, 10.5, 29.0], "elements": "Si O O O O O Si Si Si O O Si O O O O Si O Si O O Si Si O O O Si O O Si O O Si Si O Si O Si O O Si Si Si O O O O O Si O O O O O O O O O Si O O O Si O Si O Si O O O Si O Hf Hf Hf O O O O O O O O O O O O Hf Hf Hf O O Hf Hf Hf O Hf Hf O Hf Hf O O O O O Hf O O O Hf Hf O Hf O O O Hf O Hf O O O O O O O O Hf O O O O O O Hf Hf Hf O Hf O O O O Na Na O In O Na O Na O O O O In O In In", "tags": "1110001011101001010110000001010001111000110010010101001010110110100101012222112221122111111211222121212111221111211122122111122222122121222111221111111111111111", "positions_angstrom": [[9.565, 2.864, 12.973], [9.364, 5.16, 9.992], [4.036, 10.261, 9.844], [1.648, 9.165, 5.839], [3.771, 7.743, 5.461], [7.476, 1.032, 6.102], [1.559, 1.562, 13.878], [8.667, 5.42, 8.515], [8.787, 5.462, 14.442], [0.231, 2.513, 14.084], [4.392, 9.068, 12.15], [5.131, 8.196, 6.248], [9.722, 9.163, 11.996], [7.151, 5.95, 8.395], [3.136, 3.356, 7.404], [6.1, 6.994, 11.887], [9.757, 3.975, 6.493], [8.754, 4.223, 13.386], [4.71, 3.02, 7.376], [4.416, 3.005, 11.374], [1.46, 4.264, 9.653], [0.182, 9.459, 6.455], [2.316, 7.725, 6.157], [6.136, 0.165, 8.124], [9.752, 8.157, 6.118], [8.655, 4.036, 7.681], [6.038, 0.501, 6.564], [1.852, 9.3, 11.084], [9.465, 2.635, 5.687], [0.24, 4.576, 10.742], [4.958, 1.707, 6.438], [1.26, 6.576, 5.738], [10.224, 6.617, 6.302], [3.413, 9.106, 10.819], [4.927, 1.136, 13.201], [5.723, 2.774, 10.41], [6.434, 2.084, 15.213], [5.891, 5.716, 7.406], [1.317, 1.88, 8.706], [0.708, 3.971, 7.21], [5.669, 10.434, 9.656], [4.273, 2.618, 12.961], [0.189, 0.71, 8.864], [9.818, 6.382, 7.874], [6.919, 9.419, 12.925], [0.458, 9.828, 8.031], [9.933, 0.17, 5.739], [6.217, 1.194, 10.528], [9.016, 1.282, 6.455], [4.918, 3.858, 13.733], [6.062, 6.858, 6.232], [10.426, 0.484, 10.407], [9.345, 1.273, 8.076], [4.539, 5.926, 8.298], [3.585, 7.632, 10.127], [2.402, 7.455, 7.767], [8.471, 1.696, 12.839], [9.585, 5.311, 5.564], [0.488, 10.023, 11.632], [0.705, 5.545, 11.934], [4.741, 8.423, 7.819], [0.667, 8.037, 14.017], [3.803, 6.72, 14.817], [5.104, 2.772, 8.92], [6.065, 8.539, 11.853], [5.697, 9.625, 5.742], [1.774, 3.389, 8.275], [10.212, 3.182, 11.48], [5.662, 4.224, 6.806], [6.932, 3.732, 10.662], [3.788, 7.325, 8.574], [6.334, 9.128, 10.331], [4.045, 4.46, 22.543], [7.545, 9.712, 22.561], [5.795, 1.795, 21.446], [7.545, 0.68, 21.169], [2.044, 9.66, 18.434], [9.481, 9.741, 18.7], [5.796, 8.418, 22.93], [4.046, 3.206, 20.958], [7.548, 8.461, 20.976], [2.527, 5.933, 15.568], [3.923, 7.189, 17.485], [5.793, 5.607, 22.976], [5.792, 0.361, 22.982], [2.534, 1.898, 19.136], [5.792, 4.269, 17.697], [1.294, 6.297, 13.757], [3.857, 8.588, 18.823], [2.057, 6.044, 17.541], [5.822, 7.626, 19.243], [4.045, 0.679, 21.161], [9.369, 5.919, 17.209], [9.128, 0.807, 17.506], [4.044, 9.714, 22.558], [0.544, 0.68, 21.162], [0.545, 4.461, 22.548], [7.515, 3.213, 18.842], [4.047, 8.459, 20.975], [5.846, 0.886, 16.914], [7.543, 4.459, 22.547], [10.268, 5.605, 15.101], [2.295, 0.364, 22.979], [7.931, 5.055, 15.78], [5.805, 2.073, 19.31], [9.12, 1.94, 19.231], [2.296, 7.049, 21.455], [9.291, 3.168, 22.922], [8.611, 10.368, 15.168], [1.068, 0.448, 12.826], [4.109, 3.167, 18.768], [0.491, 8.474, 18.899], [9.298, 8.42, 22.932], [7.717, 8.547, 18.845], [7.658, 2.13, 17.197], [0.418, 7.402, 17.237], [7.545, 5.935, 21.163], [9.294, 1.798, 21.45], [8.382, 6.806, 13.706], [9.296, 7.051, 21.456], [2.297, 5.608, 22.976], [9.317, 7.252, 19.329], [7.702, 7.368, 17.233], [8.393, 4.882, 18.538], [3.054, 4.733, 18.577], [2.296, 3.168, 22.914], [0.54, 3.207, 20.964], [9.296, 0.363, 22.983], [2.295, 1.797, 21.445], [7.544, 3.208, 20.961], [0.515, 1.257, 17.154], [9.295, 5.608, 22.976], [0.546, 5.932, 21.162], [5.747, 10.186, 15.365], [0.545, 8.458, 20.974], [7.126, 0.647, 14.008], [0.545, 9.714, 22.557], [5.796, 7.05, 21.455], [5.794, 3.166, 22.915], [2.46, 0.834, 17.369], [0.479, 4.858, 17.604], [3.624, 8.286, 15.086], [4.046, 5.933, 21.158], [2.295, 8.42, 22.928], [0.591, 3.097, 18.784], [4.558, 5.448, 11.823], [2.324, 0.734, 15.087], [4.037, 9.987, 14.163], [4.088, 2.132, 17.002], [7.715, 5.597, 11.635], [2.663, 2.545, 13.227], [8.42, 1.922, 10.456], [2.198, 7.278, 19.342], [5.235, 6.087, 15.335], [4.343, 10.2, 17.765], [7.184, 10.205, 17.902], [5.859, 6.393, 17.386], [3.22, 6.416, 13.317], [9.182, 8.716, 13.911], [5.984, 4.054, 15.478]]}, "run_times": ["melt and quench of 2 cells with the learned potential PET-MAD, 64 runs (160 atoms): 1,886 to 6,805 s each on 4 vCPUs (AMD EPYC, Intel Xeon).", "r²SCAN relaxation, 128 runs (160 atoms): 115 to 591 s each on 16 vCPUs (AMD EPYC, Intel Xeon).", "HSE06 single point, 4 runs (160 atoms): 429 to 851 s each on 16 vCPUs (AMD EPYC, Intel Xeon)."]}